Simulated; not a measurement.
{"formula": "KGaAs2O7", "space_group": "P-1", "property": "infrared spectrum", "method": {"name": "r²SCAN, from the harmonic vibrations at Γ and the Born charges", "program": "dft", "known_error": "In our tests of r²SCAN on 200 measured infrared and Raman lines of 41 crystals, half of the frequencies were within 1.6% and nine in ten within 7%, soft ones worst, but no intensity was compared with a measurement."}, "notes": ["By symmetry, the optical modes are 30Ag, seen in Raman spectra alone; and 33Au, seen in infrared spectra alone.", "Only a few kinds of bond are examined in naming a mode's motion, so it may also stretch others.", "The lines are at their harmonic, transverse frequencies, and a negative one is imaginary. Stability away from Γ wasn't calculated. Intensities are areas, averaged over directions and for a mole of the formula as it's written. A relative one has the largest as 100, and is null where symmetry forbids the line. Only the main shares of the kinetic energy are given.", "The remaining notes are on the crystal's structure and ground state.", "The gap in r²SCAN is typically 20 to 30% too narrow, by our tests."], "caution": "Some of these results are doubtful; see the notes after them.", "values": {"infrared_active_lines": 33, "strongest_line_cm-1": 881, "its_intensity_km_per_mol": 896, "total_intensity_km_per_mol": 5900, "highest_polar_longitudinal_frequency_cm-1": 975, "lines": [{"frequency_cm-1": -16, "symmetry": "Au", "relative_intensity": 2, "raman_active": false, "kinetic_energy": "K 93%"}, {"frequency_cm-1": 72, "symmetry": "Au", "relative_intensity": 2, "raman_active": false, "kinetic_energy": "K 94%"}, {"frequency_cm-1": 77, "symmetry": "Ag", "relative_intensity": null, "raman_active": true, "kinetic_energy": "O 45%, As 32%, Ga 23%"}, {"frequency_cm-1": 91, "symmetry": "Ag", "relative_intensity": null, "raman_active": true, "kinetic_energy": "O 41%, As 37%, Ga 22%", "motion": "shifts As₂O₇ groups"}, {"frequency_cm-1": 114, "symmetry": "Au", "relative_intensity": 3, "raman_active": false, "kinetic_energy": "K 79%"}, {"frequency_cm-1": 121, "symmetry": "Ag", "relative_intensity": null, "raman_active": true, "kinetic_energy": "O 72%, As 23%", "motion": "turns As₂O₇ groups"}, {"frequency_cm-1": 122, "symmetry": "Au", "relative_intensity": 2, "raman_active": false, "kinetic_energy": "K 60%, O 24%"}, {"frequency_cm-1": 123, "symmetry": "Au", "relative_intensity": 2, "raman_active": false, "kinetic_energy": "K 62%, As 18%"}, {"frequency_cm-1": 135, "symmetry": "Ag", "relative_intensity": null, "raman_active": true, "kinetic_energy": "As 43%, O 33%, Ga 23%"}, {"frequency_cm-1": 138, "symmetry": "Ag", "relative_intensity": null, "raman_active": true, "kinetic_energy": "O 64%, As 28%"}, {"frequency_cm-1": 138, "symmetry": "Au", "relative_intensity": 3, "raman_active": false, "kinetic_energy": "K 74%"}, {"frequency_cm-1": 159, "symmetry": "Ag", "relative_intensity": null, "raman_active": true, "kinetic_energy": "As 38%, O 33%, Ga 29%"}, {"frequency_cm-1": 160, "symmetry": "Au", "relative_intensity": 3, "raman_active": false, "kinetic_energy": "K 46%, O 44%"}, {"frequency_cm-1": 170, "symmetry": "Au", "relative_intensity": 0, "raman_active": false, "kinetic_energy": "O 56%, K 22%, As 18%"}, {"frequency_cm-1": 181, "symmetry": "Au", "relative_intensity": 8, "raman_active": false, "kinetic_energy": "O 49%, As 29%"}, {"frequency_cm-1": 186, "symmetry": "Ag", "relative_intensity": null, "raman_active": true, "kinetic_energy": "O 39%, As 33%, Ga 28%"}, {"frequency_cm-1": 187, "symmetry": "Au", "relative_intensity": 0, "raman_active": false, "kinetic_energy": "O 59%, As 23%, K 17%"}, {"frequency_cm-1": 191, "symmetry": "Ag", "relative_intensity": null, "raman_active": true, "kinetic_energy": "O 47%, Ga 44%"}, {"frequency_cm-1": 201, "symmetry": "Au", "relative_intensity": 14, "raman_active": false, "kinetic_energy": "O 56%, Ga 31%"}, {"frequency_cm-1": 202, "symmetry": "Ag", "relative_intensity": null, "raman_active": true, "kinetic_energy": "O 53%, As 47%"}, {"frequency_cm-1": 209, "symmetry": "Au", "relative_intensity": 9, "raman_active": false, "kinetic_energy": "O 52%, Ga 32%"}, {"frequency_cm-1": 212, "symmetry": "Ag", "relative_intensity": null, "raman_active": true, "kinetic_energy": "O 50%, As 32%, Ga 18%"}, {"frequency_cm-1": 218, "symmetry": "Au", "relative_intensity": 30, "raman_active": false, "kinetic_energy": "O 47%, Ga 43%"}, {"frequency_cm-1": 242, "symmetry": "Ag", "relative_intensity": null, "raman_active": true, "kinetic_energy": "O 88%", "motion": "bends As₂O₇ groups"}, {"frequency_cm-1": 243, "symmetry": "Au", "relative_intensity": 20, "raman_active": false, "kinetic_energy": "O 67%, As 20%", "motion": "bends As₂O₇ groups"}, {"frequency_cm-1": 253, "symmetry": "Au", "relative_intensity": 7, "raman_active": false, "kinetic_energy": "O 75%", "motion": "bends As₂O₇ groups"}, {"frequency_cm-1": 277, "symmetry": "Ag", "relative_intensity": null, "raman_active": true, "kinetic_energy": "O 69%, As 18%", "motion": "bends As₂O₇ groups"}, {"frequency_cm-1": 278, "symmetry": "Au", "relative_intensity": 10, "raman_active": false, "kinetic_energy": "O 67%, As 20%", "motion": "bends As₂O₇ groups"}, {"frequency_cm-1": 284, "symmetry": "Ag", "relative_intensity": null, "raman_active": true, "kinetic_energy": "O 85%", "motion": "bends As₂O₇ groups"}, {"frequency_cm-1": 299, "symmetry": "Au", "relative_intensity": 1, "raman_active": false, "kinetic_energy": "O 75%", "motion": "bends As₂O₇ groups"}, {"frequency_cm-1": 322, "symmetry": "Au", "relative_intensity": 7, "raman_active": false, "kinetic_energy": "O 82%", "motion": "bends As₂O₇ groups"}, {"frequency_cm-1": 323, "symmetry": "Ag", "relative_intensity": null, "raman_active": true, "kinetic_energy": "O 59%, As 29%", "motion": "bends As₂O₇ groups"}, {"frequency_cm-1": 328, "symmetry": "Au", "relative_intensity": 7, "raman_active": false, "kinetic_energy": "O 50%, As 39%", "motion": "bends As₂O₇ groups"}, {"frequency_cm-1": 341, "symmetry": "Ag", "relative_intensity": null, "raman_active": true, "kinetic_energy": "O 78%", "motion": "bends As₂O₇ groups"}, {"frequency_cm-1": 359, "symmetry": "Ag", "relative_intensity": null, "raman_active": true, "kinetic_energy": "O 67%, Ga 18%, As 15%", "motion": "bends As₂O₇ groups"}, {"frequency_cm-1": 370, "symmetry": "Au", "relative_intensity": 18, "raman_active": false, "kinetic_energy": "O 74%, Ga 17%", "motion": "bends As₂O₇ groups"}, {"frequency_cm-1": 381, "symmetry": "Ag", "relative_intensity": null, "raman_active": true, "kinetic_energy": "O 80%, As 16%", "motion": "bends As₂O₇ groups"}, {"frequency_cm-1": 395, "symmetry": "Au", "relative_intensity": 11, "raman_active": false, "kinetic_energy": "O 81%", "motion": "bends As₂O₇ groups"}, {"frequency_cm-1": 415, "symmetry": "Ag", "relative_intensity": null, "raman_active": true, "kinetic_energy": "O 82%", "motion": "bends As₂O₇ groups"}, {"frequency_cm-1": 416, "symmetry": "Au", "relative_intensity": 61, "raman_active": false, "kinetic_energy": "O 66%, As 20%", "motion": "bends As₂O₇ groups"}, {"frequency_cm-1": 422, "symmetry": "Ag", "relative_intensity": null, "raman_active": true, "kinetic_energy": "O 76%", "motion": "bends As₂O₇ groups"}, {"frequency_cm-1": 437, "symmetry": "Ag", "relative_intensity": null, "raman_active": true, "kinetic_energy": "O 80%", "motion": "bends As₂O₇ groups"}, {"frequency_cm-1": 439, "symmetry": "Au", "relative_intensity": 9, "raman_active": false, "kinetic_energy": "O 83%", "motion": "bends As₂O₇ groups"}, {"frequency_cm-1": 470, "symmetry": "Au", "relative_intensity": 21, "raman_active": false, "kinetic_energy": "O 88%", "motion": "bends As₂O₇ groups"}, {"frequency_cm-1": 476, "symmetry": "Ag", "relative_intensity": null, "raman_active": true, "kinetic_energy": "O 88%", "motion": "bends As₂O₇ groups"}, {"frequency_cm-1": 490, "symmetry": "Au", "relative_intensity": 13, "raman_active": false, "kinetic_energy": "O 82%, As 17%", "motion": "bends As₂O₇ groups"}, {"frequency_cm-1": 491, "symmetry": "Ag", "relative_intensity": null, "raman_active": true, "kinetic_energy": "O 88%", "motion": "bends As₂O₇ groups"}, {"frequency_cm-1": 573, "symmetry": "Au", "relative_intensity": 20, "raman_active": false, "kinetic_energy": "O 76%, As 24%", "motion": "stretches As–O symmetrically"}, {"frequency_cm-1": 591, "symmetry": "Ag", "relative_intensity": null, "raman_active": true, "kinetic_energy": "O 77%, As 23%", "motion": "stretches As–O symmetrically"}, {"frequency_cm-1": 723, "symmetry": "Ag", "relative_intensity": null, "raman_active": true, "kinetic_energy": "O 89%", "motion": "stretches As–O antisymmetrically"}, {"frequency_cm-1": 727, "symmetry": "Au", "relative_intensity": 85, "raman_active": false, "kinetic_energy": "O 90%", "motion": "stretches As–O antisymmetrically"}, {"frequency_cm-1": 846, "symmetry": "Au", "relative_intensity": 88, "raman_active": false, "kinetic_energy": "O 84%, As 16%", "motion": "stretches As–O antisymmetrically"}, {"frequency_cm-1": 848, "symmetry": "Ag", "relative_intensity": null, "raman_active": true, "kinetic_energy": "O 81%, As 19%", "motion": "stretches As–O antisymmetrically"}, {"frequency_cm-1": 853, "symmetry": "Au", "relative_intensity": 31, "raman_active": false, "kinetic_energy": "O 84%, As 15%", "motion": "stretches As–O antisymmetrically"}, {"frequency_cm-1": 853, "symmetry": "Ag", "relative_intensity": null, "raman_active": true, "kinetic_energy": "O 83%, As 17%", "motion": "stretches As–O antisymmetrically"}, {"frequency_cm-1": 862, "symmetry": "Ag", "relative_intensity": null, "raman_active": true, "kinetic_energy": "O 90%", "motion": "stretches As–O"}, {"frequency_cm-1": 871, "symmetry": "Au", "relative_intensity": 37, "raman_active": false, "kinetic_energy": "O 91%", "motion": "stretches As–O"}, {"frequency_cm-1": 876, "symmetry": "Ag", "relative_intensity": null, "raman_active": true, "kinetic_energy": "O 91%", "motion": "stretches As–O"}, {"frequency_cm-1": 881, "symmetry": "Au", "relative_intensity": 100, "raman_active": false, "kinetic_energy": "O 86%", "motion": "stretches As–O"}, {"frequency_cm-1": 890, "symmetry": "Ag", "relative_intensity": null, "raman_active": true, "kinetic_energy": "O 81%, As 19%", "motion": "stretches As–O antisymmetrically"}, {"frequency_cm-1": 897, "symmetry": "Au", "relative_intensity": 33, "raman_active": false, "kinetic_energy": "O 92%", "motion": "stretches As–O"}, {"frequency_cm-1": 941, "symmetry": "Ag", "relative_intensity": null, "raman_active": true, "kinetic_energy": "O 93%", "motion": "stretches As–O"}, {"frequency_cm-1": 972, "symmetry": "Au", "relative_intensity": 0, "raman_active": false, "kinetic_energy": "O 84%, As 16%", "motion": "stretches As–O antisymmetrically"}]}, "structure": {"cell": {"a": 6.293, "b": 6.381, "c": 8.195, "alpha": 96.24, "beta": 104.06, "gamma": 103.8}, "sites": [["K", "1a", 0, 0, 0], ["K", "1b", 0, 0, 0.5], ["Ga", "2i", 0.3757, 0.6926, 0.2242], ["As", "2i", 0.1735, 0.4652, 0.8096], ["As", "2i", 0.4829, 0.2457, 0.3343], ["O", "2i", 0.0913, 0.6964, 0.2807], ["O", "2i", 0.208, 0.6513, 0.9788], ["O", "2i", 0.2318, 0.6157, 0.6477], ["O", "2i", 0.3112, 0.3767, 0.2225], ["O", "2i", 0.334, 0.2895, 0.83], ["O", "2i", 0.4272, 0.0025, 0.213], ["O", "2i", 0.4476, 0.2363, 0.5286]], "relaxed_in": "r²SCAN", "starting_structure": "a measured one from the Crystallography Open Database"}, "ground_state": {"method": "r²SCAN", "program": "dft", "energy_above_hull_meV_per_atom": 0, "magnetic_order": "none"}, "notes_on_the_results": {"notes": ["The second strongest line, at 846 cm⁻¹, is 88% as strong as the strongest, so a small error could make them change places.", "The Born charges, as means over directions and each element's atoms, are 1.24 for K, 3.63 for Ga, 3.43 for As and −1.68 for O. A line's dipole needn't follow from the mean Born charges, since their principal values run from 2.87 to 4.12 for As and from −3.03 to −0.97 for O.", "The lowest vibration at Γ, at 16i cm⁻¹, is too near zero to tell whether the crystal would distort."]}, "run_times": {"this_property": ["r²SCAN DFPT Γ-point phonons, permittivity and Born charges with their ground state (22 atoms, 40 k-points, further k-points of its own for the field's response): 83 s on 16 vCPUs (Intel Xeon)."]}}